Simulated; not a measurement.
{"formula": "ZnSiN2", "space_group": "Pna2_1", "property": "relaxed structure and ground state", "method": {"name": "PBE+D3", "program": "dft", "in_general": "The crystal is relaxed with density functional theory in a plane-wave PAW code, using PBE+D3, with spin. That is PBE, a GGA functional, with the D3(BJ) correction for dispersion forces. DFT starts from a learned potential's guess (PET-MAD or PET-OMat) where that lies near the starting structure, and from the starting structure too where the guess goes far. A few collinear magnetic orders are tried wherever a moment survives, and the relaxation keeps the starting symmetry unless such an order lowers it. All this is at 0 K, for perfectly ordered crystals, without zero-point energy, spin–orbit coupling or a Hubbard U."}, "structure": {"cell": {"a": 5.24, "b": 6.255, "c": 5.034}, "sites": [["Zn", "4a", 0.0836, 0.1245, 0], ["Si", "4a", 0.0729, 0.6251, 0.0002], ["N", "4a", 0.0559, 0.5994, 0.3463], ["N", "4a", 0.1072, 0.1513, 0.4041]], "relaxed_in": "PBE+D3", "starting_structure": "a calculated one from the Materials Project", "before_relaxation": {"space_group": "Pna2_1", "cell": {"a": 5.239, "b": 6.252, "c": 5.025}, "sites": [["Zn", "4a", 0.0835, 0.1244, 0], ["Si", "4a", 0.0727, 0.6251, 0.0006], ["N", "4a", 0.0557, 0.5985, 0.3462], ["N", "4a", 0.108, 0.1522, 0.4054]]}}, "values": {"volume_Å3_per_atom": 10.31, "density_g_per_cm3": 4.89, "formation_energy_eV_per_atom": -0.859, "band_gap_eV": 3.39, "least_direct_gap_eV": 3.63, "magnetic_order": "none"}, "notes_on_the_results": {"notes": ["Relaxed ZnSiN₂: space group Pna2_1, 16 atoms in the primitive cell, 10.31 Å³ per atom, 4.89 g/cm³", "Neighbours: Zn has 4 N (1 at 2.03, 1 at 2.04 and 2 at 2.05 Å) [ZnN₄ tetrahedron, angles 105 to 117°]. Si has 4 N (1 at 1.74 and 3 at 1.75 Å) [SiN₄ tetrahedron]. N1 has 2 Si at 1.74 and 1.75 Å (122° apart) and 2 Zn at 2.03 and 2.05 Å. N2 has 2 Si at 1.75 Å (121° apart) and 2 Zn at 2.04 and 2.05 Å. The shortest Zn–Si distance is 3.00 Å, Si–Si 3.05 Å and Zn–Zn 3.05 Å.", "Formation energy: −0.859 eV per atom, from hcp Zn (space group P6_3/mmc), Si (space group Fd-3m) and N₂ molecules.", "Magnetism: no moments survive from a start with parallel spins.", "Band gap (PBE+D3): 3.39 eV, indirect, from the zone-boundary point k = (0, 0.5, 0.5) to Γ. The least direct gap is 3.63 eV, at Γ. Here k is in the reciprocal axes of the conventional cell."]}, "run_times": {"this_calculation": ["PBE+D3 single point, 2 runs (16 atoms): 9 s (72 k-points, spin-polarised) and 14 s (240 k-points) on 4 vCPUs (AMD EPYC).", "PBE+D3 relaxation (16 atoms, 72 k-points, 5 steps): 10 s on 4 vCPUs (AMD EPYC).", "PBE+D3 single point with band energies, 4 runs (16 atoms, 72 k-points): from 8 s (bands at 10 k-points) to 22 s (bands at 93 k-points) on 4 vCPUs (AMD EPYC), summing to 50 s.", "s-dftd3, D3 dispersion energies at several volumes (16 atoms): 1 s on 4 vCPUs (AMD EPYC).", "Together these used 5.6 vCPU-minutes."]}}